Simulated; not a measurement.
{"formula": "In2S3", "space_group": "Imm2", "property": "Seebeck coefficient against doping and temperature", "of": {"carriers": "electrons"}, "method": {"name": "Boltzmann equation at a constant relaxation time, on HSE06's bands with spin–orbit coupling, as our own script fitted them to its levels and r²SCAN's", "program": "The DFT code and BoltzTraP2 26.3.1", "known_error": "In our only tests with gaps over 1 eV in r²SCAN, on three oxides and TiCoSb, whose gaps reach 2.2 eV, it fell short of all 14 measured coefficients, typically by a third."}, "notes": ["BoltzTraP2 interpolated the bands from 169 k-points that symmetry leaves distinct, and misses further points near the edges by about 1 meV.", "Each mass is that of one parabolic band with as many electrons and the same conductivity or Seebeck coefficient.", "The values without an axis are for grains of all orientations side by side.", "While one sign of carrier conducts, the coefficient depends on how the relaxation time changes with energy, and not on its length. The second set of values has scattering in proportion to the density of states, which in doped crystals missed measurements by more, nearly always falling short, and sometimes had the wrong sign.", "The highest power factor is sought among the dopings of 10¹⁷ to 10²¹ per cm³ that give the coefficient the carriers' own sign, and leave the Fermi level within 0.5 eV of the gap.", "Doping only moves the Fermi level in the static crystal's bands, which is crude at 10²¹ per cm³. Phonon drag and polarons are left out, and whether the crystal can be so doped or so heated isn't calculated.", "The remaining notes are on the crystal's structure and ground state.", "The gap in r²SCAN+rVV10 is typically 20 to 30% too narrow, by our tests."], "caution": "Some of these results are doubtful; see the notes after them.", "values": {"net_doping_per_cm3": [1e+18, 1e+19, 1e+20, 1e+21], "seebeck_coefficient_microvolt_per_K": {"300 K": [-300, -126, -34, null], "600 K": [-391, -202, -67, null], "900 K": [-447, -254, -98, null]}, "seebeck_coefficient_with_scattering_by_density_of_states_microvolt_per_K": {"300 K": [-249, -87, -14, null], "600 K": [-336, -152, -30, null], "900 K": [-388, -197, -48, null]}, "seebeck_coefficient_by_axis_microvolt_per_K": {"a": {"300 K": [-300, -126, -34, null], "600 K": [-392, -203, -68, null], "900 K": [-448, -255, -100, null]}, "b": {"300 K": [-300, -126, -33, null], "600 K": [-390, -202, -66, null], "900 K": [-446, -253, -96, null]}, "c": {"300 K": [-300, -126, -34, null], "600 K": [-391, -202, -66, null], "900 K": [-446, -253, -97, null]}}, "conductivity_over_relaxation_time_1e18_per_ohm_m_s": {"300 K": [0.12, 1.2, 9.6, null], "600 K": [0.12, 1.1, 9.4, null], "900 K": [0.11, 1.1, 9.1, null]}, "conductivity_over_relaxation_time_by_axis_1e18_per_ohm_m_s": {"a": {"300 K": [0.14, 1.3, 11, null], "600 K": [0.13, 1.3, 11, null], "900 K": [0.12, 1.2, 10, null]}, "b": {"300 K": [0.11, 1.0, 8.4, null], "600 K": [0.1, 0.99, 8.1, null], "900 K": [0.095, 0.93, 7.8, null]}, "c": {"300 K": [0.12, 1.2, 9.6, null], "600 K": [0.12, 1.1, 9.4, null], "900 K": [0.11, 1.1, 9.1, null]}}, "fermi_level_above_the_conduction_band_bottom_eV": {"300 K": [-0.02, 0.07, 0.31, null], "600 K": [-0.1, 0.03, 0.3, null], "900 K": [-0.21, -0.01, 0.28, null]}, "conductivity_mass_in_electron_masses": {"300 K": [0.23, 0.24, 0.29, null], "600 K": [0.24, 0.25, 0.3, null], "900 K": [0.26, 0.27, 0.31, null]}, "seebeck_mass_in_electron_masses": {"300 K": [0.22, 0.22, 0.24, null], "600 K": [0.22, 0.23, 0.25, null], "900 K": [0.23, 0.23, 0.25, null]}, "highest_power_factor_over_relaxation_time_1e10_W_per_m_K2_s": {"300 K": 1.9, "600 K": 5.1, "900 K": 9.2}, "doping_at_that_power_factor_per_cm3": {"300 K": 9e+18, "600 K": 3e+19, "900 K": 5e+19}, "seebeck_coefficient_at_that_power_factor_microvolt_per_K": {"300 K": -136, "600 K": -135, "900 K": -136}, "gap_of_these_bands_eV": 1.84}, "structure": {"cell": {"a": 3.944, "b": 11.964, "c": 5.482}, "sites": [["In", "4d", 0, 0.1565, 0], ["S", "2a", 0, 0, 0.2718], ["S", "4d", 0, 0.3409, 0.2165]], "relaxed_in": "r²SCAN+rVV10", "starting_structure": "a calculated one from the Alexandria database"}, "ground_state": {"method": "r²SCAN+rVV10", "program": "dft", "energy_above_hull_meV_per_atom": 69, "magnetic_order": "none"}, "notes_on_the_results": {"notes": ["The bands are r²SCAN's, corrected by a fit to HSE06's own levels at 63 k-points. Near the edges the fit misses a point that is left out of it by about 3 meV, on average.", "The bands have a gap of 1.84 eV, against a gap of 1.23 eV in r²SCAN with spin–orbit coupling.", "Within 0.3 eV of their bottom, the conduction bands have minima at Γ (one valley).", "A null Seebeck coefficient at one doping is where the Fermi level would lie over 0.5 eV beyond the gap, which wasn't calculated.", "The remaining notes are on the crystal's structure and ground state.", "The crystal lies 69 meV per atom above another structure of this formula, a measured one (COD 4000813) in space group I4_1/amd."]}, "run_times": {"this_property": ["r²SCAN single point, 2 runs (5 atoms): 6 s (72 k-points) and 9 s (320 k-points) on 4 vCPUs (AMD EPYC).", "r²SCAN single point with band energies, 2 runs (5 atoms, 72 k-points): 5 s (bands at 8 k-points) and 10 s (bands at 96 k-points) on 4 vCPUs (AMD EPYC).", "r²SCAN+SOC single point with band energies, 2 runs (5 atoms, 72 k-points): 8 s (bands at 65 k-points) and 22 s (bands at 95 k-points) on 16 vCPUs (Intel Xeon).", "r²SCAN+SOC single point with band energies, 3 runs (5 atoms, 72 k-points): from 16 s (bands at 15 k-points) to 27 s (bands at 31 k-points) on 4 vCPUs (Intel Xeon), summing to 65 s.", "Gaussian-process model of a hybrid's correction to the bands, 3 runs: 1 s each on 4 vCPUs (AMD EPYC), summing to 3 s.", "HSE06+SOC single point with band energies, 2 runs (5 atoms, 48 k-points, light settings): 56 s (bands at 20 k-points) and 2.0 min (bands at 28 k-points) on 16 vCPUs (Intel Xeon).", "BoltzTraP2, band interpolation and Boltzmann transport (5 atoms, 8 bands, 169 irreducible k-points): 5 s on 4 vCPUs (AMD EPYC).", "BoltzTraP2, band interpolation and search for valleys (5 atoms, 8 bands, 169 irreducible k-points): 3 s on 4 vCPUs (AMD EPYC).", "Together these used 62 vCPU-minutes."]}}